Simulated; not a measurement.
{"formula": "Ca6IrTe2", "space_group": "P-62m", "property": "Bader charges", "method": {"name": "r²SCAN+rVV10, with Bader's analysis of the density", "program": "our DFT code", "known_error": "In our tests on over 100 crystals, our DFT code's and VASP's mean charges of an element differed by 0.01 e in the median, and by about 0.3 e at most, in perchlorates, where our DFT code's match a calculation with all the electrons."}, "notes": ["Sites are numbered by element in the order of the structure's list, and are given only where an element's atoms differ by 0.05 e or more.", "A Bader charge is not an oxidation state: in a salt it's usually smaller, and in an alloy it also counts how the atoms share the space.", "Our own script averages the atoms' charges, and gives any maximum of the density on a bond between two like atoms of a non-metal or metalloid to those atoms.", "Electrons between the atoms, as in an electride, count as an atom's unless the density has a maximum there.", "The values leave out spin–orbit coupling."], "values": {"mean_charges_e": {"Ca": 1.26, "Ir": -4.02, "Te": -1.78}, "charges_of_unlike_sites_e": {"Ca1": 1.31, "Ca2": 1.22}, "mean_basin_volumes_Å3": {"Ca": 16.6, "Ir": 62.3, "Te": 51.1}}, "structure": {"cell": {"a": 8.255, "c": 4.473}, "sites": [["Ca", "3f", 0.3896, 0, 0], ["Ca", "3g", 0.7647, 0, 0.5], ["Ir", "1a", 0, 0, 0], ["Te", "2d", "1/3", "2/3", 0.5]], "relaxed_in": "r²SCAN+rVV10", "starting_structure": "a calculated one from the Alexandria database"}, "ground_state": {"method": "r²SCAN+rVV10", "program": "our DFT code", "energy_above_hull_meV_per_atom": 87, "magnetic_order": "none"}, "run_times": {"this_property": ["Our DFT code, r²SCAN+rVV10 single point with Bader charges (9 atoms, 396 k-points): 50 s on 4 vCPUs (Intel Xeon)."]}}